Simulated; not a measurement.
{"formula": "Bi2S3", "space_group": "Pnma", "property": "the optical frequencies, with the atoms that move in each", "method": {"name": "lattice dynamics at Γ, starting from the crystal as relaxed in r²SCANh", "program": "our DFT code", "run_in": "r²SCANh", "as_run": ["Our DFT code calculated the vibrations at Γ by perturbation theory in r²SCANh, for the relaxed crystal. The force constants come from a coarser k-mesh than usual, and are corrected by the change that r²SCAN shows between the two."], "in_general": "The harmonic frequencies at the zone centre of the primitive cell are calculated in the ground state's own method and magnetic order, for a metal or an insulator. They leave out the longitudinal shift, anharmonicity and the rest of the zone, so they can't show that a crystal is stable. Against 15 or more crystals' measurements, r²SCAN's and HSE06's highest frequency was typically 2 or 3% off, more if soft. Our DFT code gives the force constants, or VASP the forces on displaced atoms, from which our own scripts take them. The scripts impose the crystal's symmetry and the acoustic sum rule, and find the modes."}, "notes": ["Our DFT code calculated the vibrations at Γ by perturbation theory in r²SCANh, for the relaxed crystal. The force constants come from a coarser k-mesh than usual, and are corrected by the change that r²SCAN shows between the two."], "caution": "Some of these results are doubtful; see the notes after them.", "structure": {"cell": {"a": 11.627, "b": 3.987, "c": 11.192}, "sites": [["Bi", "4c", 0.0213, 0.25, 0.1737], ["Bi", "4c", 0.3452, 0.25, 0.9669], ["S", "4c", 0.0478, 0.25, 0.628], ["S", "4c", 0.2102, 0.25, 0.3094], ["S", "4c", 0.3782, 0.25, 0.5568]], "relaxed_in": "r²SCANh", "starting_structure": "a measured one from the Crystallography Open Database"}, "values": {"lowest_optical_vibration_at_Γ_in_cm⁻¹": 14, "highest_vibration_at_Γ_without_the_longitudinal_shift_in_cm⁻¹": 313}, "notes_on_the_results": {"notes": ["Optical vibrations at Γ in cm⁻¹, each with the element that has the largest share of its kinetic energy: 14 (86% Bi), 29 (92% Bi), 31 (98% Bi), 33 (93% Bi), 34 (98% Bi), 40 (85% Bi), 41 (95% Bi), 43 (94% Bi), 44 (95% Bi), 49 (95% Bi), 49 (95% Bi), 50 (87% Bi), 57 (87% Bi), 60 (92% Bi), 73 (73% Bi), 76 (70% Bi), 77 (91% Bi), 78 (87% Bi), 88 (91% Bi), 98 (94% Bi), 99 (82% S), 103 (91% Bi), 111 (87% S), 114 (67% S), 125 (81% S), 170 (98% S), 170 (99% S), 171 (99% S), 179 (99% S), 186 (96% S), 188 (97% S), 192 (88% S), 194 (84% S), 201 (96% S), 206 (96% S), 207 (96% S), 212 (96% S), 218 (98% S), 218 (98% S), 230 (98% S), 231 (98% S), 231 (89% S), 232 (89% S), 238 (94% S), 245 (95% S), 248 (93% S), 249 (98% S), 251 (90% S), 268 (93% S), 277 (96% S), 281 (95% S), 281 (92% S), 287 (93% S), 289 (90% S), 294 (93% S), 298 (91% S), 313 (90% S). In a polar crystal these are the transverse frequencies.", "The lowest frequency is too near zero to tell whether the crystal would distort, since for such a vibration a real one under 20 cm⁻¹ can't be told from an imaginary one.", "Each element's frequency in cm⁻¹, if one of its atoms moved in every primitive cell, all in step, with the other atoms held, as a root mean square over sites and directions: Bi 89 and S 219. That leaves out the forces between an atom and its own copies, the nearest 4.0 Å away, so an atom that moved alone could be far faster. The root mean square of all the frequencies at Γ, with the three acoustic ones as zero, is 179 cm⁻¹."], "on_the_method": {"caveats": ["The lowest frequency is too near zero to tell whether the crystal would distort, since for such a vibration a real one under 20 cm⁻¹ can't be told from an imaginary one."]}}, "run_times": {"this_calculation": ["Our DFT code, r²SCANh DFPT Γ-point phonons with their ground state (20 atoms, 6 k-points): 24 min on 16 vCPUs (Intel Xeon).", "Our DFT code, r²SCAN DFPT Γ-point phonons with their ground state, 2 runs (20 atoms): 2.5 min (6 k-points) and 8.0 min (32 k-points) on 16 vCPUs (Intel Xeon).", "Together these used 9.2 vCPU-hours."]}}